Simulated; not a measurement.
{"material": "TiAl₃ on SiGe(001)", "family": "metallic compounds on silicon and germanium", "design": {"semiconductor": "SiGe", "face": "(001)", "contact": "TiAl3"}, "name": "TiAl₃ on SiGe(001)", "semiconductor": "SiGe", "semiconductor_face": "(001)", "contact": "TiAl3", "contact_structure": "D0₂₂", "contact_space_group": "I4/mmm", "spin": "none, so any magnetic order is left out", "terminating_element": null, "segregated_element": null, "method": "Periodic cells of alternating semiconductor and contact, each with two interfaces and its own orientation of the contact, which takes the strain. The learned potential PET-MAD chose each cell's endings and arrangement. Our DFT code then relaxed all but the semiconductor's middle in r²SCAN (PAW, 480 eV). A barrier joins r²SCAN's Fermi level to the bulk's HSE06 band edges through the electrostatic potential in that middle, with spin–orbit coupling in the valence edge. It and the interface energy are means of the cell's two interfaces. The interface energy is against the bulk semiconductor and the strained contact, whose strain energy is the learned potential's, at the chemical potentials given, which are in the middle of any range that is left free, and against the pure element for any added atoms. That with no reservoir has each cell at the potentials that favour it least, of those that the two crystals allow. A relaxation has settled once its forces are under 0.12 eV/Å and the next step promises under 0.03 eV, or once they are under 0.35 eV/Å and two steps have gained under 0.03 eV.", "check_against_measurements": {"summary": "This method failed its comparison with measurements on such contacts. Against published barriers of 12 compound contacts on Si and Ge, half of them sputtered nitrides and most with one reading, it was 0.30 eV off (root mean square). The difference between two contacts was 0.36 eV off, which is worse than the 0.26 eV of predicting none, and had the right sign in only 7 of 18 pairs that differ by 0.2 eV or more. Three of the nitrides, including the worst miss, had an amorphous layer at the interface, which the calculation lacks, but it fails without them too. SiGe and interface energies are unchecked. So these values are this method's, and aren't known to be a real contact's.", "properties": {}}, "notes": ["every interface is clean and at 0 K; the search lets the outer 3 to 4 Å of each crystal mix, which for a reactive metal can take up most or all of the contact, as that may be only 11 Å thick", "the search is short and can miss the lowest arrangement, and the barriers have no image lowering or band bending", "the k-mesh is shifted to leave out the zone's centre, so states at a band's very edge aren't sampled; a negative barrier means that the Fermi level lies in the band, and its size is rough", "VASP supplied the band edges' small steps from the k-mesh to the true extrema, and the spin–orbit shift", "SiGe is an ordered crystal, which stands for the alloy with equal parts"], "electron_barrier_eV": 0.52, "hole_barrier_eV": 0.51, "hse06_band_gap_eV": 1.03, "interface_energy_J_per_m2": 1.01, "interface_energy_with_no_reservoir_J_per_m2": 1.2, "values_are": "means over the cells", "cells_without_a_result": 0, "barrier_standard_error_eV": 0.25, "barrier_standard_error_is": "from these cells' scatter", "chemical_potentials_against_the_elements_eV": {"Si": 0.01, "Ge": 0.01, "Ti": -0.89, "Al": -0.29}, "cells": [{"contact_face": "(001)", "contact_strains_percent": [2.5, 2.5], "area_angstrom2": 61.5, "formula": "Al44Ge32Si32Ti14", "electron_barrier_eV": 0.27, "hole_barrier_eV": 0.76, "interface_energy_J_per_m2": 0.85, "k_mesh": [4, 4, 1], "largest_force_eV_per_angstrom": 0.043, "relaxation_settled": true, "thickest_mixed_layer_angstrom": 0.0, "contact_atoms": 58, "contact_atoms_over_3.6_angstrom_from_the_semiconductors": 40, "structure_from_the_learned_potential": {"lattice_angstrom": [[7.841, 0.0, 0.0], [0.0, 7.841, 0.0], [-3.933, -1.977, 37.206]], "species": ["Al", "Al", "Al", "Al", "Ti", "Ti", "Ti", "Ti", "Al", "Al", "Al", "Al", "Al", "Al", "Al", "Al", "Ti", "Ge", "Ge", "Ge", "Ge", "Si", "Si", "Si", "Si", "Ge", "Ge", "Ge", "Ge", "Si", "Si", "Si", "Si", "Ge", "Ge", "Ge", "Ge", "Si", "Si", "Si", "Si", "Ge", "Ge", "Ge", "Ge", "Si", "Si", "Si", "Si", "Ge", "Ge", "Ge", "Ge", "Si", "Si", "Si", "Si", "Ge", "Ge", "Ge", "Ge", "Si", "Si", "Si", "Si", "Ge", "Ge", "Ge", "Ge", "Si", "Si", "Si", "Si", "Ge", "Ge", "Ge", "Ge", "Si", "Si", "Si", "Si", "Ti", "Al", "Al", "Al", "Al", "Al", "Al", "Al", "Al", "Ti", "Ti", "Ti", "Ti", "Al", "Al", "Al", "Al", "Al", "Al", "Al", "Al", "Al", "Al", "Al", "Al", "Ti", "Ti", "Ti", "Ti", "Al", "Al", "Al", "Al", "Al", "Al", "Al", "Al", "Al", "Al", "Al", "Al"], "cartesian_positions_angstrom": [[3.922, 1.977, -14.491], [3.922, 5.883, -14.491], [7.847, 5.882, -14.491], [7.846, 1.977, -14.49], [1.966, 3.928, -14.348], [1.964, 7.85, -14.304], [5.886, 3.928, -14.298], [5.886, 7.849, -14.287], [1.964, 2.021, -12.483], [1.963, 5.834, -12.484], [5.884, 5.856, -12.471], [5.884, 2.0, -12.468], [3.822, 7.847, -12.321], [0.104, 7.846, -12.319], [7.839, 3.926, -12.284], [3.931, 3.928, -12.282], [5.883, 7.846, -10.619], [0.037, 1.973, -10.506], [3.889, 1.975, -10.508], [3.89, 5.877, -10.508], [0.033, 5.872, -10.508], [5.885, 1.998, -9.041], [5.884, 5.848, -9.04], [1.962, 5.895, -9.038], [1.963, 1.952, -9.035], [1.961, 3.923, -7.662], [1.96, 7.842, -7.643], [5.882, 7.842, -7.609], [5.882, 3.922, -7.608], [3.9, 3.922, -6.245], [3.905, 0.001, -6.246], [0.021, 3.922, -6.245], [0.015, 0.001, -6.245], [3.921, 5.881, -4.852], [3.921, 1.96, -4.852], [0.0, 5.881, -4.852], [0.0, 1.96, -4.852], [5.881, 1.96, -3.465], [5.881, 5.881, -3.465], [1.96, 1.96, -3.465], [1.96, 5.881, -3.465], [5.881, 3.921, -2.079], [5.881, 0.0, -2.079], [1.96, 3.921, -2.079], [1.96, 0.0, -2.079], [0.0, 0.0, -0.693], [0.0, 3.921, -0.693], [3.921, 0.0, -0.693], [3.921, 3.921, -0.693], [0.0, 1.96, 0.693], [0.0, 5.881, 0.693], [3.921, 1.96, 0.693], [3.921, 5.881, 0.693], [1.96, 5.881, 2.079], [1.96, 1.96, 2.079], [5.881, 5.881, 2.079], [5.881, 1.96, 2.079], [1.96, 0.0, 3.465], [1.96, 3.921, 3.465], [5.881, 0.0, 3.465], [5.881, 3.921, 3.465], [3.921, 3.921, 4.852], [3.921, 0.0, 4.852], [7.841, 3.921, 4.852], [7.841, 0.0, 4.852], [3.879, 5.88, 6.241], [3.899, 1.959, 6.25], [7.881, 5.88, 6.241], [7.864, 1.959, 6.25], [5.879, 5.877, 7.561], [5.881, 1.957, 7.616], [1.961, 1.955, 7.664], [1.958, 5.876, 7.694], [5.878, 7.764, 8.993], [5.882, 3.99, 8.996], [1.96, 3.899, 9.066], [1.957, 0.009, 9.066], [-0.007, 0.009, 10.552], [-0.002, 3.894, 10.554], [3.915, 0.014, 10.555], [3.917, 3.898, 10.556], [5.871, 1.956, 10.599], [7.816, 5.874, 12.231], [3.926, 5.875, 12.232], [0.091, 1.95, 12.3], [3.809, 1.953, 12.303], [1.952, 7.78, 12.438], [1.951, 3.962, 12.438], [5.873, 7.797, 12.438], [5.872, 3.951, 12.438], [5.875, 1.953, 14.28], [5.874, 5.874, 14.292], [1.953, 1.952, 14.299], [1.954, 5.873, 14.324], [7.838, 7.825, 14.464], [3.91, 7.825, 14.464], [7.837, 3.923, 14.463], [3.91, 3.923, 14.464], [7.831, 5.875, 16.49], [7.83, 1.954, 16.482], [3.915, 5.875, 16.49], [3.915, 1.954, 16.482], [5.872, 3.91, 16.486], [5.872, 7.839, 16.486], [1.952, 3.915, 16.496], [1.952, 7.835, 16.495], [3.914, 7.835, 18.596], [3.914, 3.915, 18.596], [7.834, 7.835, 18.596], [7.834, 3.914, 18.596], [5.873, 5.876, 18.595], [5.872, 1.955, 18.592], [1.952, 5.876, 18.598], [1.952, 1.955, 18.594], [5.873, 7.835, 20.692], [5.873, 3.916, 20.693], [1.952, 7.83, 20.702], [1.952, 3.92, 20.702], [3.909, 5.874, 20.706], [3.908, 1.953, 20.696], [7.836, 5.874, 20.706], [7.836, 1.953, 20.696]]}, "structure_relaxed_in_r2scan": {"lattice_angstrom": [[7.841, 0.0, 0.0], [0.0, 7.841, 0.0], [-3.931, -1.968, 37.16]], "species": ["Al", "Al", "Al", "Al", "Ti", "Ti", "Ti", "Ti", "Al", "Al", "Al", "Al", "Al", "Al", "Al", "Al", "Ti", "Ge", "Ge", "Ge", "Ge", "Si", "Si", "Si", "Si", "Ge", "Ge", "Ge", "Ge", "Si", "Si", "Si", "Si", "Ge", "Ge", "Ge", "Ge", "Si", "Si", "Si", "Si", "Ge", "Ge", "Ge", "Ge", "Si", "Si", "Si", "Si", "Ge", "Ge", "Ge", "Ge", "Si", "Si", "Si", "Si", "Ge", "Ge", "Ge", "Ge", "Si", "Si", "Si", "Si", "Ge", "Ge", "Ge", "Ge", "Si", "Si", "Si", "Si", "Ge", "Ge", "Ge", "Ge", "Si", "Si", "Si", "Si", "Ti", "Al", "Al", "Al", "Al", "Al", "Al", "Al", "Al", "Ti", "Ti", "Ti", "Ti", "Al", "Al", "Al", "Al", "Al", "Al", "Al", "Al", "Al", "Al", "Al", "Al", "Ti", "Ti", "Ti", "Ti", "Al", "Al", "Al", "Al", "Al", "Al", "Al", "Al", "Al", "Al", "Al", "Al"], "cartesian_positions_angstrom": [[3.914, 1.974, -14.493], [3.915, 5.879, -14.493], [7.85, 5.879, -14.493], [7.85, 1.973, -14.493], [1.961, 3.926, -14.34], [1.962, 7.846, -14.312], [5.882, 3.926, -14.288], [5.882, 7.847, -14.278], [1.962, 2.022, -12.505], [1.962, 5.83, -12.505], [5.883, 5.86, -12.5], [5.882, 1.993, -12.5], [3.817, 7.846, -12.316], [0.106, 7.845, -12.315], [7.834, 3.925, -12.301], [3.931, 3.925, -12.3], [5.882, 7.846, -10.599], [0.036, 1.979, -10.531], [3.886, 1.98, -10.532], [3.886, 5.87, -10.532], [0.036, 5.867, -10.532], [5.882, 2.007, -9.024], [5.882, 5.839, -9.026], [1.961, 5.891, -9.045], [1.961, 1.955, -9.044], [1.96, 3.923, -7.663], [1.96, 7.843, -7.65], [5.881, 7.843, -7.611], [5.881, 3.923, -7.6], [3.893, 3.921, -6.242], [3.904, 0.0, -6.251], [0.028, 3.921, -6.242], [0.016, 0.0, -6.251], [3.921, 5.881, -4.852], [3.921, 1.96, -4.852], [0.0, 5.881, -4.852], [0.0, 1.96, -4.852], [5.881, 1.96, -3.465], [5.881, 5.881, -3.465], [1.96, 1.96, -3.465], [1.96, 5.881, -3.465], [5.881, 3.921, -2.079], [5.881, 0.0, -2.079], [1.96, 3.921, -2.079], [1.96, 0.0, -2.079], [0.0, 0.0, -0.693], [0.0, 3.921, -0.693], [3.921, 0.0, -0.693], [3.921, 3.921, -0.693], [0.0, 1.96, 0.693], [0.0, 5.881, 0.693], [3.921, 1.96, 0.693], [3.921, 5.881, 0.693], [1.96, 5.881, 2.079], [1.96, 1.96, 2.079], [5.881, 5.881, 2.079], [5.881, 1.96, 2.079], [1.96, 0.0, 3.465], [1.96, 3.921, 3.465], [5.881, 0.0, 3.465], [5.881, 3.921, 3.465], [3.921, 3.921, 4.852], [3.921, 0.0, 4.852], [7.841, 3.921, 4.852], [7.841, 0.0, 4.852], [3.877, 5.88, 6.244], [3.893, 1.96, 6.251], [7.88, 5.881, 6.245], [7.864, 1.96, 6.251], [5.878, 5.88, 7.572], [5.878, 1.96, 7.594], [1.957, 1.959, 7.672], [1.957, 5.88, 7.692], [5.875, 7.787, 8.992], [5.876, 3.973, 8.993], [1.955, 3.909, 9.083], [1.954, 0.009, 9.083], [-0.002, 0.008, 10.58], [-0.002, 3.907, 10.58], [3.91, 0.01, 10.58], [3.91, 3.908, 10.581], [5.874, 1.959, 10.624], [7.82, 5.878, 12.254], [3.927, 5.879, 12.254], [0.095, 1.958, 12.301], [3.81, 1.958, 12.302], [1.952, 7.782, 12.453], [1.952, 3.975, 12.453], [5.873, 7.799, 12.473], [5.872, 3.958, 12.474], [5.872, 1.958, 14.271], [5.872, 5.879, 14.293], [1.951, 1.957, 14.3], [1.952, 5.878, 14.322], [7.842, 7.828, 14.475], [3.902, 7.828, 14.475], [7.842, 3.929, 14.475], [3.902, 3.928, 14.475], [7.831, 5.878, 16.477], [7.834, 1.957, 16.485], [3.912, 5.878, 16.477], [3.909, 1.957, 16.485], [5.871, 3.906, 16.474], [5.872, 7.849, 16.475], [1.951, 3.92, 16.488], [1.951, 7.835, 16.488], [3.911, 7.838, 18.578], [3.91, 3.917, 18.578], [7.833, 7.839, 18.578], [7.832, 3.918, 18.578], [5.872, 5.878, 18.568], [5.872, 1.958, 18.57], [1.951, 5.878, 18.579], [1.951, 1.957, 18.581], [5.871, 7.841, 20.663], [5.872, 3.916, 20.663], [1.95, 7.827, 20.677], [1.951, 3.93, 20.677], [3.914, 5.878, 20.665], [3.909, 1.957, 20.676], [7.829, 5.878, 20.665], [7.834, 1.957, 20.676]]}}, {"contact_face": "(001)", "contact_strains_percent": [2.5, 2.5], "area_angstrom2": 76.9, "formula": "Al55Ge45Si40Ti15", "electron_barrier_eV": 0.78, "hole_barrier_eV": 0.26, "interface_energy_J_per_m2": 1.17, "rough_electron_barriers_at_the_semiconductors_upper_and_lower_faces_from_the_field_in_its_middle_eV": [0.85, 0.7], "k_mesh": [4, 4, 1], "largest_force_eV_per_angstrom": 0.037, "relaxation_settled": true, "thickest_mixed_layer_angstrom": 0.0, "contact_atoms": 70, "contact_atoms_over_3.6_angstrom_from_the_semiconductors": 51, "structure_from_the_learned_potential": {"lattice_angstrom": [[3.921, 7.841, 0.0], [-7.841, 3.921, 0.0], [-1.648, 1.286, 39.141]], "species": ["Al", "Al", "Ti", "Ti", "Al", "Al", "Al", "Ti", "Ti", "Ti", "Al", "Al", "Al", "Al", "Al", "Al", "Al", "Al", "Al", "Al", "Ge", "Ge", "Ge", "Ge", "Ge", "Si", "Si", "Si", "Si", "Si", "Ge", "Ge", "Ge", "Ge", "Ge", "Si", "Si", "Si", "Si", "Si", "Ge", "Ge", "Ge", "Ge", "Ge", "Si", "Si", "Si", "Si", "Si", "Ge", "Ge", "Ge", "Ge", "Ge", "Si", "Si", "Si", "Si", "Si", "Ge", "Ge", "Ge", "Ge", "Ge", "Si", "Si", "Si", "Si", "Si", "Ge", "Ge", "Ge", "Ge", "Ge", "Si", "Si", "Si", "Si", "Si", "Ge", "Ge", "Ge", "Ge", "Ge", "Si", "Si", "Si", "Si", "Si", "Ge", "Ge", "Ge", "Ge", "Ge", "Si", "Si", "Si", "Si", "Si", "Ge", "Ge", "Ge", "Ge", "Ge", "Al", "Al", "Al", "Al", "Al", "Al", "Al", "Al", "Al", "Al", "Ti", "Ti", "Ti", "Ti", "Al", "Al", "Al", "Ti", "Al", "Al", "Al", "Al", "Al", "Al", "Al", "Al", "Al", "Al", "Al", "Al", "Ti", "Ti", "Ti", "Ti", "Ti", "Al", "Al", "Al", "Al", "Al", "Al", "Al", "Al", "Al", "Al", "Al", "Al", "Al", "Al", "Al"], "cartesian_positions_angstrom": [[-3.026, 10.951, -14.712], [1.657, 4.668, -14.675], [-4.188, 2.772, -14.623], [-3.411, 8.233, -14.614], [-1.429, 2.352, -14.663], [-0.66, 7.85, -14.666], [-3.802, 5.501, -14.667], [-6.532, 5.843, -14.591], [-1.082, 5.084, -14.564], [2.066, 7.43, -14.546], [-4.592, 9.722, -12.665], [0.892, 9.099, -12.662], [-5.346, 4.279, -12.659], [0.48, 6.179, -12.636], [-0.261, 0.702, -12.661], [-2.265, 6.733, -12.647], [-5.0, 7.079, -12.601], [-1.82, 9.433, -12.628], [-2.624, 3.95, -12.587], [0.125, 3.409, -12.488], [-3.882, 5.617, -10.711], [-3.92, 10.519, -10.381], [-0.062, 1.641, -10.316], [0.001, 9.047, -10.286], [0.027, 6.519, -10.228], [-5.807, 5.812, -9.139], [-2.011, 5.899, -9.111], [-1.982, 9.803, -9.092], [2.005, 6.022, -8.969], [-2.003, 1.882, -8.942], [-5.866, 7.838, -7.752], [-2.083, 7.84, -7.655], [-1.952, 3.936, -7.686], [-5.795, 3.908, -7.647], [1.978, 7.854, -7.461], [-0.072, 7.843, -6.24], [-3.876, 3.924, -6.239], [-3.984, 7.84, -6.242], [0.074, 0.003, -6.218], [0.021, 3.919, -6.298], [-3.921, 1.96, -4.852], [-3.921, 5.881, -4.852], [-3.921, 9.802, -4.852], [0.0, 1.96, -4.852], [0.0, 5.881, -4.852], [1.96, 5.881, -3.465], [-1.96, 1.96, -3.465], [-1.96, 5.881, -3.465], [-1.96, 9.802, -3.465], [-5.881, 5.881, -3.465], [1.96, 7.841, -2.079], [-1.96, 3.921, -2.079], [-1.96, 7.841, -2.079], [-5.881, 3.921, -2.079], [1.96, 3.921, -2.079], [-3.921, 7.841, -0.693], [0.0, 0.0, -0.693], [0.0, 3.921, -0.693], [0.0, 7.841, -0.693], [-3.921, 3.921, -0.693], [-3.921, 9.802, 0.693], [0.0, 1.96, 0.693], [0.0, 5.881, 0.693], [-3.921, 1.96, 0.693], [-3.921, 5.881, 0.693], [-1.96, 5.881, 2.079], [-1.96, 9.802, 2.079], [-5.881, 5.881, 2.079], [1.96, 5.881, 2.079], [-1.96, 1.96, 2.079], [-1.96, 7.841, 3.465], [-5.881, 3.921, 3.465], [1.96, 3.921, 3.465], [1.96, 7.841, 3.465], [-1.96, 3.921, 3.465], [0.0, 3.921, 4.852], [0.0, 7.841, 4.852], [-3.921, 3.921, 4.852], [-3.921, 7.841, 4.852], [0.0, 0.0, 4.852], [-0.0, 5.881, 6.242], [-3.897, 1.948, 6.255], [-3.918, 5.882, 6.239], [-3.925, 9.797, 6.236], [-0.023, 1.97, 6.252], [-1.957, 9.718, 7.605], [-5.891, 5.953, 7.607], [1.957, 5.951, 7.636], [-1.958, 5.809, 7.638], [-1.958, 1.955, 7.711], [-5.892, 3.911, 8.829], [1.963, 4.028, 9.023], [-1.959, 7.728, 9.033], [-1.942, 3.907, 9.135], [1.948, 7.846, 9.143], [-4.044, 3.927, 10.326], [-7.724, 3.888, 10.359], [-3.924, 7.825, 10.442], [0.071, 3.982, 10.532], [-0.061, 7.787, 10.544], [0.654, 1.927, 11.638], [-0.665, 9.838, 11.649], [-4.605, 5.852, 11.675], [-3.226, 9.783, 11.712], [0.015, 5.892, 12.142], [-1.537, 4.766, 14.011], [1.595, 7.189, 14.014], [-3.895, 7.973, 14.042], [-1.917, 2.054, 14.056], [-4.21, 5.215, 14.072], [1.272, 4.453, 14.085], [-3.572, 10.688, 14.083], [-1.191, 7.517, 14.096], [-4.61, 2.428, 14.091], [0.778, 1.699, 14.095], [-5.842, 4.027, 15.97], [-0.336, 3.262, 16.034], [-2.697, 6.377, 16.034], [0.411, 8.702, 16.038], [0.032, 5.982, 16.103], [-2.338, 9.134, 16.111], [-5.433, 6.764, 16.109], [2.766, 5.603, 16.057], [-3.085, 3.618, 16.11], [-0.765, 0.514, 16.119], [-1.926, 2.065, 18.191], [-4.27, 5.201, 18.169], [1.213, 4.42, 18.187], [-1.142, 7.552, 18.187], [-3.494, 10.692, 18.174], [-1.528, 4.811, 18.188], [-3.883, 7.946, 18.19], [1.596, 7.162, 18.192], [-4.668, 2.455, 18.172], [0.822, 1.674, 18.17], [-5.45, 6.768, 20.278], [0.035, 5.986, 20.304], [-2.313, 9.124, 20.29], [-0.748, 0.496, 20.287], [-3.101, 3.632, 20.29], [-0.356, 3.241, 20.29], [-2.709, 6.378, 20.296], [2.779, 5.593, 20.292], [0.424, 8.731, 20.304], [-5.844, 4.026, 20.276], [0.83, 1.675, 22.384], [-1.531, 4.803, 22.398], [-3.883, 7.947, 22.396], [1.598, 7.155, 22.4], [-4.669, 2.46, 22.404], [1.216, 4.41, 22.391], [-1.147, 7.551, 22.414], [-3.486, 10.691, 22.383], [-1.926, 2.063, 22.403], [-4.272, 5.206, 22.397]]}, "structure_relaxed_in_r2scan": {"lattice_angstrom": [[3.921, 7.841, 0.0], [-7.841, 3.921, 0.0], [-1.633, 1.295, 39.097]], "species": ["Al", "Al", "Ti", "Ti", "Al", "Al", "Al", "Ti", "Ti", "Ti", "Al", "Al", "Al", "Al", "Al", "Al", "Al", "Al", "Al", "Al", "Ge", "Ge", "Ge", "Ge", "Ge", "Si", "Si", "Si", "Si", "Si", "Ge", "Ge", "Ge", "Ge", "Ge", "Si", "Si", "Si", "Si", "Si", "Ge", "Ge", "Ge", "Ge", "Ge", "Si", "Si", "Si", "Si", "Si", "Ge", "Ge", "Ge", "Ge", "Ge", "Si", "Si", "Si", "Si", "Si", "Ge", "Ge", "Ge", "Ge", "Ge", "Si", "Si", "Si", "Si", "Si", "Ge", "Ge", "Ge", "Ge", "Ge", "Si", "Si", "Si", "Si", "Si", "Ge", "Ge", "Ge", "Ge", "Ge", "Si", "Si", "Si", "Si", "Si", "Ge", "Ge", "Ge", "Ge", "Ge", "Si", "Si", "Si", "Si", "Si", "Ge", "Ge", "Ge", "Ge", "Ge", "Al", "Al", "Al", "Al", "Al", "Al", "Al", "Al", "Al", "Al", "Ti", "Ti", "Ti", "Ti", "Al", "Al", "Al", "Ti", "Al", "Al", "Al", "Al", "Al", "Al", "Al", "Al", "Al", "Al", "Al", "Al", "Ti", "Ti", "Ti", "Ti", "Ti", "Al", "Al", "Al", "Al", "Al", "Al", "Al", "Al", "Al", "Al", "Al", "Al", "Al", "Al", "Al"], "cartesian_positions_angstrom": [[-3.04, 10.948, -14.699], [1.655, 4.673, -14.678], [-4.212, 2.752, -14.629], [-3.421, 8.228, -14.612], [-1.455, 2.337, -14.648], [-0.678, 7.834, -14.651], [-3.816, 5.49, -14.676], [-6.546, 5.841, -14.565], [-1.094, 5.071, -14.537], [2.048, 7.437, -14.525], [-4.606, 9.734, -12.649], [0.851, 9.079, -12.638], [-5.339, 4.272, -12.671], [0.472, 6.17, -12.603], [-0.276, 0.704, -12.633], [-2.285, 6.713, -12.651], [-4.999, 7.087, -12.606], [-1.847, 9.424, -12.67], [-2.657, 3.914, -12.596], [0.124, 3.414, -12.523], [-3.885, 5.597, -10.71], [-3.93, 10.513, -10.347], [-0.055, 1.588, -10.282], [0.031, 9.081, -10.246], [0.035, 6.559, -10.204], [-5.809, 5.826, -9.135], [-1.999, 5.892, -9.114], [-1.961, 9.825, -9.074], [1.992, 6.022, -8.942], [-1.982, 1.875, -8.902], [-5.86, 7.838, -7.736], [-2.079, 7.844, -7.668], [-1.942, 3.939, -7.679], [-5.791, 3.923, -7.642], [1.978, 7.852, -7.439], [-0.074, 7.841, -6.236], [-3.87, 3.927, -6.234], [-3.974, 7.841, -6.238], [0.078, 0.0, -6.209], [0.022, 3.919, -6.288], [-3.921, 1.96, -4.852], [-3.921, 5.881, -4.852], [-3.921, 9.802, -4.852], [0.0, 1.96, -4.852], [0.0, 5.881, -4.852], [1.96, 5.881, -3.465], [-1.96, 1.96, -3.465], [-1.96, 5.881, -3.465], [-1.96, 9.802, -3.465], [-5.881, 5.881, -3.465], [1.96, 7.841, -2.079], [-1.96, 3.921, -2.079], [-1.96, 7.841, -2.079], [-5.881, 3.921, -2.079], [1.96, 3.921, -2.079], [-3.921, 7.841, -0.693], [0.0, 0.0, -0.693], [0.0, 3.921, -0.693], [0.0, 7.841, -0.693], [-3.921, 3.921, -0.693], [-3.921, 9.802, 0.693], [0.0, 1.96, 0.693], [0.0, 5.881, 0.693], [-3.921, 1.96, 0.693], [-3.921, 5.881, 0.693], [-1.96, 5.881, 2.079], [-1.96, 9.802, 2.079], [-5.881, 5.881, 2.079], [1.96, 5.881, 2.079], [-1.96, 1.96, 2.079], [-1.96, 7.841, 3.465], [-5.881, 3.921, 3.465], [1.96, 3.921, 3.465], [1.96, 7.841, 3.465], [-1.96, 3.921, 3.465], [0.0, 3.921, 4.852], [0.0, 7.841, 4.852], [-3.921, 3.921, 4.852], [-3.921, 7.841, 4.852], [0.0, 0.0, 4.852], [0.0, 5.882, 6.242], [-3.898, 1.95, 6.25], [-3.915, 5.885, 6.24], [-3.926, 9.797, 6.236], [-0.02, 1.97, 6.248], [-1.954, 9.722, 7.601], [-5.889, 5.958, 7.605], [1.958, 5.947, 7.632], [-1.956, 5.82, 7.636], [-1.956, 1.959, 7.693], [-5.888, 3.915, 8.826], [1.959, 4.029, 9.031], [-1.952, 7.741, 9.038], [-1.935, 3.907, 9.114], [1.945, 7.854, 9.122], [-4.027, 3.918, 10.302], [-7.734, 3.917, 10.329], [-3.919, 7.837, 10.428], [0.058, 3.97, 10.529], [-0.047, 7.804, 10.54], [0.702, 1.928, 11.614], [-0.694, 9.848, 11.627], [-4.588, 5.844, 11.623], [-3.237, 9.816, 11.668], [0.025, 5.895, 12.142], [-1.562, 4.777, 14.02], [1.622, 7.172, 14.036], [-3.901, 7.959, 14.077], [-1.927, 2.051, 14.089], [-4.234, 5.218, 14.04], [1.254, 4.455, 14.093], [-3.561, 10.674, 14.053], [-1.174, 7.499, 14.096], [-4.6, 2.431, 14.064], [0.753, 1.694, 14.066], [-5.852, 4.016, 15.962], [-0.351, 3.26, 16.037], [-2.706, 6.377, 16.042], [0.41, 8.698, 16.041], [0.032, 5.977, 16.112], [-2.332, 9.126, 16.088], [-5.45, 6.76, 16.09], [2.766, 5.594, 16.069], [-3.098, 3.619, 16.106], [-0.762, 0.505, 16.113], [-1.926, 2.062, 18.175], [-4.281, 5.2, 18.151], [1.21, 4.424, 18.18], [-1.148, 7.542, 18.184], [-3.494, 10.685, 18.157], [-1.521, 4.81, 18.178], [-3.887, 7.942, 18.178], [1.583, 7.156, 18.182], [-4.678, 2.45, 18.154], [0.82, 1.671, 18.152], [-5.457, 6.765, 20.261], [0.031, 5.985, 20.303], [-2.312, 9.117, 20.278], [-0.751, 0.495, 20.268], [-3.11, 3.629, 20.276], [-0.36, 3.241, 20.273], [-2.715, 6.374, 20.276], [2.78, 5.59, 20.27], [0.426, 8.726, 20.284], [-5.848, 4.022, 20.254], [0.828, 1.673, 22.363], [-1.542, 4.796, 22.387], [-3.891, 7.948, 22.368], [1.603, 7.161, 22.384], [-4.671, 2.455, 22.386], [1.216, 4.398, 22.37], [-1.151, 7.553, 22.401], [-3.49, 10.69, 22.355], [-1.929, 2.06, 22.385], [-4.283, 5.212, 22.374]]}}], "notes_on_the_results": {"notes": ["the search could add or remove atoms at the chemical potentials given, as if from a reservoir, and the interface energy includes what that gained; had the two crystals been their only source, with pure elements left over, the same cells would give 1.20 J/m², or less if those elements reacted in turn"]}, "run_times": ["structure search with the learned potential PET-MAD, 2 runs (122 to 155 atoms): 682 to 691 s each on 16 vCPUs (AMD EPYC).", "r²SCAN relaxation in our DFT code, 2 runs (122 to 155 atoms): 58 to 95 s each on 16 vCPUs (AMD EPYC).", "r²SCAN single point in our DFT code (122 atoms): 374 s on 16 vCPUs (AMD EPYC).", "r²SCAN single point in our DFT code (155 atoms): 161 s on 16 vCPUs (AMD EPYC)."]}